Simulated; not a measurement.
{"formula": "LiNd2HO3", "space_group": "Immm", "property": "electronic permittivity and Born charges", "method": {"name": "HSE06 perturbation theory, with the ions held, on the structure from r²SCAN", "program": "our DFT code", "known_error": "In our tests of HSE06 on 19 crystals without moments, the electronic permittivity was typically 2% from the measured one, and at worst 35% too low, but no tested crystal was molecular or hydrogen-bonded or had 4f in the core."}, "notes": ["The indices and the reflectance, at normal incidence, hold well below the gap and above the vibrations, and the polarisability is by Clausius and Mossotti's relation. A single permittivity is a mean over directions, and the single index and the reflectance follow from the mean electronic permittivity. The principal indices are listed lowest first, and the birefringence is their spread.", "Tensors have x along a and y in the plane of a and b, and a Born tensor is that of the atom at its site's listed position, with a row for each direction of the field. An element's sites are numbered in the structure's order.", "The structure's stability wasn't tested in HSE06.", "The remaining notes are on the crystal's structure and ground state.", "Nd is calculated as trivalent, with its 4f electrons held in the core, so their moment and levels are left out. Its PAW file is pslibrary's, regenerated with an added f projector that was set by agreement with VASP.", "The gap in r²SCAN is usually too narrow, but the 4f levels that are left out, above all Pr's and Tb's, can really lie inside a wide gap, and make the real one narrower still."], "structure": {"cell": {"a": 3.488, "b": 3.685, "c": 12.669}, "sites": [["Li", "2a", 0, 0, 0], ["Nd", "4i", 0, 0, 0.3642], ["O", "2d", 0.5, 0, 0.5], ["O", "4i", 0, 0, 0.176], ["H", "2b", 0, 0.5, 0.5]], "relaxed_in": "r²SCAN", "starting_structure": "a calculated one from the Materials Project"}, "values": {"electronic_permittivity": 4.67, "refractive_index": 2.16, "principal_refractive_indices": [2.118, 2.143, 2.222], "birefringence": 0.104, "reflectance_below_the_gap": 0.135, "electronic_polarisability_Å3_per_formula_unit": 10.7, "electronic_permittivity_tensor": [[4.59, 0, 0], [0, 4.49, 0], [0, 0, 4.94]], "born_charges_e": [{"site": "Li", "mean": 0.89, "tensor": [[0.89, 0, 0], [0, 0.84, 0], [0, 0, 0.94]]}, {"site": "Nd", "mean": 3.92, "tensor": [[3.87, 0, 0], [0, 3.65, 0], [0, 0, 4.24]]}, {"site": "O1", "mean": -2.53, "tensor": [[-2.96, 0, 0], [0, -1.96, 0], [0, 0, -2.67]]}, {"site": "O2", "mean": -2.64, "tensor": [[-2.55, 0, 0], [0, -2.57, 0], [0, 0, -2.8]]}, {"site": "H", "mean": -0.92, "tensor": [[-0.57, 0, 0], [0, -1.04, 0], [0, 0, -1.15]]}]}, "ground_state": {"method": "r²SCAN", "program": "our DFT code", "energy_above_hull_meV_per_atom": 0, "magnetic_order_without_4f_moments": "none"}, "notes_on_the_results": {"notes": ["The field's first k-mesh was too coarse, so HSE06's response is from a finer one."]}, "run_times": {"this_property": ["Our DFT code, HSE06 single point (7 atoms, 36 k-points): 14 s on 16 vCPUs (AMD EPYC).", "Our DFT code, HSE06 DFPT permittivity and Born charges with their ground state (7 atoms, 36 k-points): 2.8 min on 16 vCPUs (AMD EPYC).", "Our DFT code, HSE06 DFPT permittivity and Born charges with their ground state (7 atoms, 147 k-points, 256-point k-mesh for the field's response in a reduced basis, 800-point k-mesh for the sum of the electric susceptibility, 4×4×4 k-mesh for the exact exchange in that response): 20 min on 32 vCPUs (Intel Xeon).", "Together these used 11 vCPU-hours."]}}